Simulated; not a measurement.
{"step": "Rh(PF3)* → Rh* + PF3*", "face": "RhAl(110)", "about": "Part of a network of reactions for the thermal atomic layer deposition of RhAl on itself. The slab was cut from the crystal at rev-vdW-DF2's lattice (a = 2.990 Å), and is 6.4 Å thick, with its lowest 50% of atoms held and Al and Rh outermost. In rev-vdW-DF2 it had the lowest surface energy of 8 endings of 5 low-index faces that aren't polar, each in its smallest cell, at chemical potentials midway between those of the film's equilibria with its two neighbouring solids. In rev-vdW-DF2's tests of this slab with Cl, CO and an adatom, a finer k-mesh than the energies' moved an energy of adsorption by up to 0.04 eV (2.3%), a wider cell (where the site was the same) by 0.009 eV (0.5%), and more held layers by 0.06 eV (3.7%), where the percentages are of those energies' mean size.", "method": "Plane-wave PAW DFT in our DFT code. rev-vdW-DF2 made the structures and vibrations, from starts that learned potentials proposed, and r²SCAN+rVV10, optB88-vdW and RPBE are single points on those structures. optB88-vdW is close kin to rev-vdW-DF2, so their agreement shows little, and RPBE has no dispersion, so it binds large fragments too weakly. A star marks what is adsorbed. Each fragment is alone in its cell on a clean face, where a film that grows is crowded and rough. Energies are electronic, with no zero-point energy unless they say so. The slab is Al32Rh32, with its lowest 32 atoms held, in a cell of 1.01 nm² by 22.5 Å, with a dipole correction. Its k-mesh is 2×2 shifted for structures and 3×3 for energies, which are extrapolated from a Gaussian smearing of 0.2 eV. Each energy had a search for lower electronic states. rev-vdW-DF2's also tested for a magnet, and the other methods have spin only where it found one. Wavenumbers are with the slab held still, so by the reduced mass the stretch of a bond to one of its atoms is too low, by up to about half where that atom is much the lighter. Reactants and products are each at their lowest found, and apart, from runs that aren't among those timed here. Atoms count as bonded within 1.22 times the sum of their covalent radii plus 0.1 Å, and hollows of different stacking aren't told apart.", "search": "The learned potential PET-MAD began 18 scans and 40 guesses with the bonds half made, and refined the lowest, which it also tried at 24 other places. Another learned potential climbed from 32 copies of the lowest tops. DFT tried 2 of the lowest paths, and a lower one may exist. Moves between sites and conformers are taken to be faster than the step. One calculator jumped between all these structures, which is the likely cause of any warning on its trajectory's energy.", "known_errors": ["Against 15 barriers of small molecules on Ru, Rh, Ir and NiAl, derived from measurements (three are those of functionals that match molecular beams, one of them RPBE), the mean absolute error was 0.41 eV (46% of the mean size) in rev-vdW-DF2, 0.50 (55%) in r²SCAN+rVV10, 0.35 (39%) in optB88-vdW and 0.16 (18%) in RPBE. On average rev-vdW-DF2 put the 7 from the gas 0.56 eV (77%) too low, the 5 splittings on the surface 0.29 eV (31%) too low and the 3 recombinations 0.28 eV (22%) too high. In rev-vdW-DF2, 29 differences between them of over 0.2 eV (0.87 on average) were 58% off, and 86% had the right sign. So rev-vdW-DF2 missed our pass mark (0.2 eV and 25%, with differences under 50% off and 85% right in sign). RPBE met it. Trends between faces are barely tested. No measured case had a halogen, a precursor or a large ligand, or was on Mo or a silicide.", "In all 26 whole reactions that were checked against tabulated enthalpies (of metal halides, carbonyls and RuO₄), all four methods put the way from the gaseous precursor to the film too far uphill, by a mean 1.6 to 1.9 eV a molecule (47% to 57% of the mean size). Their spread doesn't show this error, and how it's shared among the steps is unknown.", "A random 162 steps were searched again on PET-MAD alone, about three times as hard and from another seed. In rev-vdW-DF2 its top was over 0.1 eV lower (about 14% of a typical barrier) in 24, and that much higher in 11. Only 10 of the lower ones were converged saddles that lead to the products, and those were at most 0.5 eV lower.", "As a test of the program alone, VASP made r²SCAN+rVV10 single points on the same structures for 1099 steps of smaller fragments without spin. Its barriers differed from our DFT code's by a mean 0.004 eV (0.6% of their mean size), and by at most 0.03."], "outcome": "The top is a saddle that was converged on DFT's forces, with a negative curvature along its mode. DFT relaxations from its two sides gave the structures before and after it. Those could stop at 0.05 eV/Å, so either may be a shelf and no true minimum.", "top_above_the_reactants_eV": {"rev-vdW-DF2": 1.03, "r²SCAN+rVV10": 0.97, "optB88-vdW": 1.04, "RPBE": 1.08, "range": "0.11 eV, 11% of their mean size (0.07 eV without RPBE)"}, "reaction_energy_eV": {"rev-vdW-DF2": 0.05, "r²SCAN+rVV10": -0.01, "optB88-vdW": 0.07, "RPBE": 0.07, "range": "0.08 eV, of values near zero (0.08 eV without RPBE)", "signs": "too near zero to tell"}, "rates": {"about": "By transition-state theory, at kT/h over the highest in free energy of the top and the two sides, with no tunnelling, diffusion or count of equivalent paths. Where two fragments meet, a constant is per site, and is to be multiplied by both coverages. The adsorbate's atoms vibrate harmonically on a rigid slab, with imaginary modes and those under 50 cm⁻¹ raised to that, which understates the entropy of what is loosely bound.", "°C": [200, 300, 400], "forward": {"rev-vdW-DF2_zero_point_change_to_the_top_eV": -0.01, "rev-vdW-DF2_prefactor_over_the_top_at_300_°C_per_s": "2.2e+12", "log10_rate_constant_per_s": {"rev-vdW-DF2": [1.5, 3.4, 4.7], "r²SCAN+rVV10": [2.1, 3.9, 5.1], "optB88-vdW": [1.3, 3.2, 4.6], "RPBE": [0.8, 2.9, 4.3], "range": [1.3, 1.0, 0.8], "range_without_RPBE": [0.8, 0.7, 0.5]}}, "backward": {"rev-vdW-DF2_zero_point_change_to_the_top_eV": -0.01, "rev-vdW-DF2_prefactor_over_the_top_at_300_°C_per_s": "2.5e+12", "log10_rate_constant_per_s": {"rev-vdW-DF2": [2.1, 3.9, 5.2], "r²SCAN+rVV10": [2.1, 3.9, 5.2], "optB88-vdW": [2.2, 4.0, 5.2], "RPBE": [1.7, 3.6, 4.9], "range": [0.5, 0.4, 0.3], "range_without_RPBE": [0.1, 0.1, 0.0]}}}, "in_rev-vdW-DF2": {"apart": {"Rh(PF3)*": "Rh to 2 Al and 2 Rh", "Rh*": "Rh to 2 Al and 2 Rh", "PF3*": "P to 1 Rh"}, "along_the_path": {"before": {"eV_against_the_top_on_the_structures_mesh": -0.72, "parting_Rh1–P3_Å": 2.35, "bonded": "Rh to 2 Al and 2 Rh; P to 1 Rh"}, "top": {"eV_against_the_top_on_the_structures_mesh": 0.0, "parting_Rh1–P3_Å": 3.48, "bonded": "Rh to 2 Al and 2 Rh; P to 1 Rh"}, "after": {"eV_against_the_top_on_the_structures_mesh": -0.19, "parting_Rh1–P3_Å": 4.02, "bonded": "Rh to 1 Al and 2 Rh; P to 1 Rh"}}, "at_the_top": {"bonds_to_the_slab_Å": {"Rh1–Al(s)": [2.3, 3.0], "Rh1–Rh(s)": [2.48, 2.95], "P3–Rh(s)": [2.19]}, "own_bonds_Å": {"F2–P3": 1.59, "P3–F4": 1.59, "P3–F5": 1.59}, "bader_charge_e": -0.71, "bader_charges_e": {"Rh1": -0.64, "F2": -0.81, "P3": 2.35, "F4": -0.81, "F5": -0.81}, "work_function_eV": {"clean": 5.05, "with_it": 4.99}, "d_band_centre_of_the_bonded_atoms_when_clean_eV": -1.61, "moment_of_the_cell_μB": 0.5, "largest_move_of_a_slab_atom_Å": 0.24, "wavenumbers_cm-1": "56i 23 38 51 115 182 186 188 196 338 350 486 784 791 794", "structure_Å": "Rh1 0.00 0.00 1.76; F2 -4.52 1.74 2.98; P3 -3.23 1.19 2.22; F4 -2.17 2.03 3.04; F5 -3.10 -0.15 3.05; Al(s) -0.61 1.26 -0.07; Al(s) -2.14 -1.26 0.07; Rh(s) 0.43 -1.41 -0.23; Rh(s) 2.02 1.02 -0.13; Rh(s) -3.21 1.17 0.03"}}, "run_times": ["a search for a fragment's poses with the learned potential PET-MAD (69 atoms): 346 s on 16 vCPUs (AMD EPYC).", "a search for a step's saddles with the learned potential PET-MAD (69 atoms): 1,066 s on 16 vCPUs (Intel Xeon).", "rev-vdW-DF2 search for a saddle and its ends in our DFT code, with the learned potential PET-MAD choosing the steps (69 atoms): 599 s on 16 vCPUs (AMD EPYC).", "rev-vdW-DF2 relaxation of a slab in our DFT code (64 atoms): 21 s on 16 vCPUs (AMD EPYC).", "rev-vdW-DF2 single point on a slab in our DFT code, with a search for lower electronic states, 3 runs (64 to 69 atoms): 12 to 550 s each on 16 vCPUs (AMD EPYC, Intel Xeon).", "r²SCAN+rVV10 single point on a slab in our DFT code, with a search for lower electronic states, 2 runs (64 to 69 atoms): 55 to 231 s each on 16 vCPUs (AMD EPYC).", "optB88-vdW single point on a slab in our DFT code, with a search for lower electronic states, 2 runs (64 to 69 atoms): 19 to 990 s each on 16 vCPUs (AMD EPYC, Intel Xeon).", "RPBE single point on a slab in our DFT code, with a search for lower electronic states, 2 runs (64 to 69 atoms): 16 to 613 s each on 16 vCPUs (AMD EPYC, Intel Xeon).", "searches for saddles and their ends with a learned potential, and not DFT (69 atoms): 16 s on one shared H100.", "rev-vdW-DF2 force constants of an adsorbate by finite differences in our DFT code (69 atoms): 465 s on 16 vCPUs (AMD EPYC)."]}